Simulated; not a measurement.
{"formula": "Y5Pb3", "space_group": "P6_3/mcm", "property": "relaxed structure and ground state", "method": {"name": "PBE", "program": "dft", "in_general": "The crystal is relaxed with density functional theory in a plane-wave PAW code, using PBE, a GGA functional, with spin. DFT starts from a learned potential's guess (PET-MAD or PET-OMat) where that lies near the starting structure, and from the starting structure too where the guess goes far. A few collinear magnetic orders are tried wherever a moment survives, and the relaxation keeps the starting symmetry unless such an order lowers it. All this is at 0 K, for perfectly ordered crystals, without zero-point energy, spin–orbit coupling, a Hubbard U or long-range dispersion forces."}, "values": {"volume_Å3_per_atom": 29.65, "density_g_per_cm3": 7.46, "formation_energy_eV_per_atom": -0.596, "band_gap_eV": 0.0, "magnetic_order": "none"}, "structure": {"cell": {"a": 9.071, "c": 6.658}, "sites": [["Y", "4d", "1/3", "2/3", 0], ["Y", "6g", 0.2377, 0, 0.25], ["Pb", "6g", 0.6055, 0, 0.25]], "relaxed_in": "PBE", "starting_structure": "a calculated one from the Materials Project", "before_relaxation": {"space_group": "P6_3/mcm", "cell": {"a": 9.034, "c": 6.658}, "sites": [["Y", "4d", "1/3", "2/3", 0], ["Y", "6g", 0.2389, 0, 0.25], ["Pb", "6g", 0.6065, 0, 0.25]]}}, "notes_on_the_results": {"notes": ["Relaxed Y₅Pb₃: space group P6_3/mcm, 16 atoms in the primitive cell, 29.65 Å³ per atom, 7.46 g/cm³", "Neighbours: Y1 has 6 Pb at 3.25 Å and 8 Y (2 at 3.33 and 6 at 3.91 Å). Y2 has 5 Pb (2 at 3.12, 1 at 3.34 and 2 at 3.62 Å) and 10 Y (2 at 3.74, 4 at 3.91 and 4 at 3.97 Å). Pb has 9 Y at 3.12 to 3.62 Å. The shortest Pb–Pb distance is 3.84 Å.", "Formation energy: −0.596 eV per atom, from hcp Y (space group P6_3/mmc) and fcc Pb (space group Fm-3m).", "Magnetism: no moments. No lower state came from starting with parallel or opposed spins.", "Band gap (PBE): none, so it is a metal. The density of states at the Fermi level, averaged over about 0.1 eV, is 0.60 per eV per atom."]}, "run_times": {"this_calculation": ["PBE single point, 9 runs (16 atoms): from 10 s (96 k-points, light settings) to 32 s (288 k-points) on 4 vCPUs (AMD EPYC), summing to 3.2 min.", "PBE single point, 2 runs (32 atoms, 48 k-points, spin-polarised, light settings): 19 to 20 s each on 16 vCPUs (AMD EPYC).", "PBE relaxation (16 atoms, 96 k-points, 5 steps): 6 s on 16 vCPUs (AMD EPYC).", "PBE single point with band energies (16 atoms, 150 k-points, bands at 68 k-points): 11 s on 16 vCPUs (AMD EPYC).", "Together these used 28 vCPU-minutes."]}}